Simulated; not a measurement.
{"material": "amorphous Ti₃₆Si₃₄Nb₃₀ oxide", "family": "optical oxide films and glasses", "design": {"base": "Nb", "second": "Si", "second_percent": 34, "third": "Ti", "third_percent": 36, "fourth": null, "fourth_percent": 0}, "nominal_atomic_percent": {"Nb": 9.52, "O": 68.25, "Si": 10.79, "Ti": 11.43}, "method": "One cell of this glass, which learned potentials quenched from the melt and DFT then relaxed. One cell's values scatter about the glass's. Springs kept the hot anions from pairing. So fast a quench leaves more disorder than a real glass has, and the composition may really crystallise or unmix. VASP then calculated the cells in r²SCAN+rVV10 at one k-point, without spin. A cell counts as relaxed if no force is over 0.15 eV/Å. A learned potential proposes how the ions follow a strain or a field, and directions in which it slides are pinned. That can leave one cell's modulus a fifth too high. The moduli are Voigt's averages, an upper bound. Neighbours are counted within 1.32 times the cation's usual distance to its three nearest anions, and their means are over the cations. The mean bond length averages each kind of bond's median. The formation energy is from the elements' crystals and molecules, whose runs had their own cutoff and k-meshes, with no correction. The electrons' responses are plain r²SCAN's. The spectrum is of independent electrons on a finer mesh, with the empty bands raised by HSE06's shift. Tauc's line is fitted where α is 30,000 to 200,000 per cm, and no gap is given where it ends well below the cells' lowest transitions. The index is at 633 nm, from ε∞ in a finite field, with that spectrum's dispersion.", "check_against_measurements": {"summary": "Against measurements on dense films and bulk glasses of oxides and oxynitrides, this method's mean error, and its root-mean-square error in a change, were: density 1% low and 5% (45 cases); Young's modulus 18% low and 21% (29 cases); index 1% high and 3% (34 cases); dielectric constant κ 3% low and 37% (76 cases); Tauc gap 13% low and 23% (31 cases, and 1 with no value). Over amorphous materials of all sorts, they were 1% high and 2% for 50 bond lengths, and 1% high and 13% for 53 coordination numbers. No formation energy or thermal conductivity was compared.", "properties": {"density": {"bar": "met", "least_change_taken_as_resolved": "12%"}, "Young's modulus": {"bar": "missed, with an error in a change of 21% (23% among films), against a bar of 11% and 64% for predicting no change", "least_change_taken_as_resolved": "26%"}, "refractive index": {"bar": "missed, with an error in a change of 4.1% among films, against a bar of 3.5% and 19% for predicting no change", "least_change_taken_as_resolved": "7%"}, "dielectric constant κ": {"bar": "missed, with an error in a change of 37% (45% among films), against a bar of 15% and 90% for predicting no change", "least_change_taken_as_resolved": "57%"}, "Tauc gap": {"bar": "missed, with an error in a change of 23%, against a bar of 9% and 39% for predicting no change", "least_change_taken_as_resolved": "26%"}, "mean bond length": {"bar": "missed, with an error in a change of 2.7% among films, against a bar of 2% and 22% for predicting no change", "least_change_taken_as_resolved": "4%"}, "mean coordination number": {"bar": "missed, with an error in a change of 13% (15% among films), against a bar of 10% and 69% for predicting no change", "least_change_taken_as_resolved": "17%"}}}, "atoms_in_the_cell": {"Nb": 10, "O": 69, "Si": 11, "Ti": 11}, "density_g_per_cm3": 3.259, "youngs_modulus_gpa": 64.627, "mean_coordination": 4.875, "mean_bond_length_angstrom": 1.83, "formation_energy_ev_per_atom": -3.015, "bulk_modulus_gpa": 38.227, "shear_modulus_gpa": 26.525, "failures": [], "structure_from_the_learned_potential": {"cubic_cell_side_angstrom": 11.351, "positions_angstrom": {"Nb": [[6.306, 2.285, 2.116], [5.072, 8.874, 6.075], [10.552, 8.779, 6.653], [6.383, 6.331, 5.102], [3.095, 9.786, 3.186], [7.51, 7.875, 8.469], [8.725, 5.352, 6.917], [2.164, 7.898, 8.849], [10.865, 0.941, 6.924], [0.86, 11.128, 10.543]], "O": [[2.146, 4.565, 5.765], [2.604, 6.45, 7.744], [4.987, 7.288, 0.667], [9.478, 10.314, 6.957], [9.109, 7.64, 6.93], [10.692, 7.315, 2.52], [6.093, 8.826, 7.751], [10.75, 0.595, 5.043], [0.415, 8.028, 7.818], [1.842, 4.342, 10.341], [4.248, 2.907, 9.881], [10.53, 3.123, 4.359], [8.579, 11.228, 1.832], [1.574, 8.66, 2.95], [3.032, 9.196, 7.127], [3.858, 10.035, 1.613], [1.791, 11.233, 0.765], [6.617, 8.285, 5.258], [3.926, 7.935, 9.646], [6.962, 9.115, 2.148], [10.804, 1.166, 2.462], [4.338, 2.112, 5.507], [10.58, 10.978, 0.237], [10.521, 5.203, 6.347], [3.441, 0.458, 3.295], [9.208, 3.856, 8.545], [6.326, 1.859, 7.051], [7.79, 6.474, 1.256], [1.577, 9.667, 9.656], [1.434, 2.048, 4.199], [8.468, 4.502, 11.057], [10.646, 9.921, 2.702], [9.789, 4.907, 1.978], [1.427, 6.935, 10.278], [4.55, 2.512, 2.084], [0.326, 2.505, 6.802], [4.379, 4.307, 7.735], [10.796, 5.259, 10.234], [7.287, 3.971, 1.985], [8.469, 9.365, 9.142], [5.301, 4.714, 5.31], [7.654, 1.002, 9.293], [6.548, 7.403, 9.99], [4.537, 6.972, 6.059], [6.708, 10.597, 0.002], [1.551, 1.358, 9.767], [8.78, 6.203, 8.891], [6.653, 1.967, 0.26], [9.073, 1.378, 7.318], [5.132, 0.266, 8.807], [4.298, 0.709, 11.235], [2.362, 2.34, 0.899], [6.174, 0.345, 2.374], [10.611, 0.199, 9.016], [0.443, 5.316, 3.758], [2.203, 10.636, 4.961], [5.132, 10.774, 6.071], [8.156, 5.767, 5.049], [7.724, 3.755, 6.525], [6.572, 3.669, 9.074], [6.964, 6.35, 7.178], [2.827, 0.612, 6.882], [11.101, 8.52, 4.874], [4.828, 5.473, 10.085], [5.914, 6.562, 3.307], [6.78, 2.421, 4.087], [0.813, 5.599, 1.131], [4.285, 8.906, 4.233], [0.641, 10.527, 7.01]], "Si": [[5.029, 4.138, 9.209], [11.171, 1.716, 3.935], [0.893, 5.52, 10.874], [11.111, 5.752, 2.363], [5.013, 7.037, 10.429], [10.178, 11.158, 1.793], [2.196, 10.464, 6.592], [8.334, 4.941, 1.273], [11.336, 8.592, 3.251], [7.095, 10.624, 1.595], [9.312, 4.937, 9.776]], "Ti": [[0.344, 4.275, 5.258], [7.732, 2.583, 8.173], [6.065, 3.013, 5.53], [2.552, 2.701, 10.537], [2.877, 1.193, 4.868], [6.39, 7.439, 1.81], [3.527, 5.378, 6.55], [8.924, 11.099, 8.629], [3.398, 0.875, 1.368], [4.787, 0.793, 7.187], [6.009, 0.666, 10.49]]}}, "structure_relaxed_by_dft": {"cubic_cell_side_angstrom": 11.349, "positions_angstrom": {"Nb": [[6.304, 2.291, 2.13], [5.08, 8.886, 6.066], [10.55, 8.776, 6.661], [6.389, 6.347, 5.093], [3.088, 9.794, 3.19], [7.517, 7.853, 8.451], [8.736, 5.34, 6.907], [2.184, 7.925, 8.848], [10.843, 0.927, 6.91], [0.852, 11.142, 10.526]], "O": [[2.156, 4.564, 5.766], [2.622, 6.449, 7.748], [4.992, 7.275, 0.669], [9.46, 10.317, 6.958], [9.108, 7.621, 6.926], [10.687, 7.31, 2.535], [6.111, 8.832, 7.741], [10.731, 0.598, 5.029], [0.428, 8.028, 7.803], [1.88, 4.365, 10.352], [4.252, 2.881, 9.845], [10.501, 3.139, 4.356], [8.575, 11.253, 1.857], [1.574, 8.659, 2.97], [3.028, 9.196, 7.146], [3.878, 10.042, 1.623], [1.791, 11.216, 0.753], [6.63, 8.304, 5.239], [3.941, 7.937, 9.64], [6.974, 9.116, 2.197], [10.821, 1.176, 2.455], [4.293, 2.135, 5.501], [10.573, 11.005, 0.231], [10.528, 5.198, 6.342], [3.373, 0.47, 3.275], [9.219, 3.826, 8.54], [6.275, 1.871, 7.078], [7.806, 6.48, 1.244], [1.593, 9.69, 9.631], [1.416, 2.094, 4.213], [8.49, 4.49, 11.062], [10.65, 9.921, 2.682], [9.791, 4.9, 1.994], [1.425, 6.953, 10.263], [4.556, 2.525, 2.069], [0.316, 2.488, 6.783], [4.422, 4.299, 7.704], [10.815, 5.234, 10.21], [7.283, 3.974, 1.984], [8.516, 9.328, 9.134], [5.305, 4.734, 5.28], [7.643, 0.984, 9.287], [6.557, 7.382, 9.974], [4.556, 6.983, 6.062], [6.725, 10.576, 0.032], [1.542, 1.366, 9.759], [8.781, 6.174, 8.88], [6.668, 1.945, 0.267], [9.057, 1.377, 7.324], [5.12, 0.203, 8.823], [4.313, 0.717, 11.225], [2.352, 2.329, 0.885], [6.154, 0.345, 2.395], [10.611, 0.183, 9.01], [0.47, 5.307, 3.752], [2.218, 10.642, 4.97], [5.094, 10.794, 6.08], [8.156, 5.755, 5.038], [7.704, 3.747, 6.533], [6.593, 3.677, 9.093], [6.961, 6.347, 7.164], [2.803, 0.62, 6.907], [11.078, 8.529, 4.876], [4.816, 5.461, 10.076], [5.913, 6.574, 3.296], [6.739, 2.418, 4.11], [0.809, 5.612, 1.122], [4.271, 8.907, 4.248], [0.623, 10.516, 6.995]], "Si": [[5.039, 4.128, 9.198], [11.156, 1.735, 3.935], [0.901, 5.534, 10.863], [11.115, 5.749, 2.364], [5.021, 7.024, 10.426], [10.176, 11.171, 1.792], [2.186, 10.463, 6.601], [8.342, 4.941, 1.275], [11.329, 8.595, 3.256], [7.096, 10.622, 1.635], [9.323, 4.913, 9.769]], "Ti": [[0.358, 4.268, 5.247], [7.724, 2.577, 8.16], [6.019, 3.027, 5.546], [2.553, 2.71, 10.529], [2.859, 1.213, 4.873], [6.403, 7.443, 1.803], [3.529, 5.395, 6.561], [8.917, 11.07, 8.647], [3.398, 0.852, 1.346], [4.755, 0.787, 7.244], [6.044, 0.647, 10.505]]}}, "run_times": ["melt and quench on the learned potential PET-MAD-S 1.6 (with VASP's single points, to correct its pressure), 6 runs (101 to 104 atoms): 5,578 to 11,162 s each on 4 vCPUs (AMD EPYC).", "r²SCAN+rVV10 relaxation in VASP, 6 runs (101 to 104 atoms): 428 to 1,501 s each on 16 vCPUs (AMD EPYC, Intel Xeon).", "r²SCAN response to a field in VASP, 4 runs (101 to 104 atoms): 1,386 to 4,418 s each on 16 vCPUs (AMD EPYC, Intel Xeon).", "r²SCAN+rVV10 force constants in VASP, 4 runs (101 to 104 atoms): 600 to 1,003 s each on 16 vCPUs (AMD EPYC, Intel Xeon).", "r²SCAN+rVV10 elastic constants in VASP, 5 runs (101 to 104 atoms): 943 to 1,771 s each on 16 vCPUs (AMD EPYC, Intel Xeon).", "HSE06 levels in VASP, 4 runs (101 to 104 atoms): 236 to 378 s each on 16 vCPUs (AMD EPYC, Intel Xeon).", "r²SCAN optical spectrum in VASP, 4 runs (101 to 104 atoms): 676 to 1,191 s each on 16 vCPUs (AMD EPYC, Intel Xeon).", "r²SCAN+rVV10 elastic constants in VASP, with no result: 983 s on 16 vCPUs (AMD EPYC).", "r²SCAN response to a field in VASP (again, by damped steps, as the Born charges had missed their sum rule) (104 atoms): 2,676 s on 16 vCPUs (Intel Xeon)."]}